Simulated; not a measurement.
{"formula": "Mn2VS6", "space_group": "C2/m", "property": "plasma frequency and Fermi velocity", "method": {"name": "r²SCAN+rVV10", "program": "The DFT code and BoltzTraP2 26.3.1", "known_error": "In our tests on 28 metals, its plasma frequencies missed the measured ones by 13% in the median and were mostly too high, most of all in the magnets Fe and FeSn, at 1.7 and 2.6 times the measured."}, "notes": ["BoltzTraP2 interpolated the bands from 10537 irreducible k-points. The sums over the Fermi surface are at 300 K, without spin–orbit coupling. The plasma frequency is Drude's, unscreened. All electrons are taken to have one mean free path λ, which isn't calculated. Correlations that make electrons heavier are left out.", "These are the figures of the magnetic order that is given, and can change much with that order.", "The remaining notes are on the crystal's structure and ground state.", "Without a U, r²SCAN+rVV10 can turn an insulating sulfide or selenide with moments into a metal, as r²SCAN did GaV₄S₈ in our tests, though most such metals had no gap in HSE06 either.", "r²SCAN+rVV10 can give a metal moments that are too large, or that the real one lacks, and can choose the wrong order."], "caution": "Some of these results are doubtful; see the notes after them.", "values": {"plasma_frequency_eV": 1.94, "rms_fermi_velocity_1e5_m_per_s": 2.43, "resistivity_times_mean_free_path_1e-16_ohm_m2": 35.2, "lowest_plasma_frequency_eV": 0.19, "highest_plasma_frequency_eV": 2.49, "resistivity_times_mean_free_path_along_best_axis_1e-16_ohm_m2": 22.1, "resistivity_times_mean_free_path_along_worst_axis_1e-16_ohm_m2": null}, "structure": {"cell": {"a": 15.061, "b": 3.283, "c": 6.98, "beta": 108.53}, "sites": [["Mn", "4i", 0.3358, 0, 0.6735], ["V", "2a", 0, 0, 0], ["S", "4i", 0.1663, 0, 0.0937], ["S", "4i", 0.1721, 0, 0.567], ["S", "4i", 0.4976, 0, 0.7542]], "relaxed_in": "r²SCAN+rVV10", "starting_structure": "a calculated one from the Alexandria database"}, "ground_state": {"method": "r²SCAN+rVV10", "program": "dft", "energy_above_hull_meV_per_atom": 35, "magnetic_order": "antiferromagnetic", "kind_of_order_is_decided_in_this_method": false}, "notes_on_the_results": {"notes": ["The plasma frequency is 2.49 eV along b, 2.26 at 24° from [101] and 0.19 at 18° from [10−1], with a root mean square of 1.94. On their own k-mesh, these sums have 0.44 states per eV and atom at the Fermi level.", "The resistivity times λ is 22.1 × 10⁻¹⁶ Ω m² along b, 25.3 at 24° from [101] and 3200 at 18° from [10−1], with a harmonic mean of 35.2. A product of over 999 isn't given as a value, since it is only rough, and the k-mesh's noise can make it far too low.", "A plasma frequency under 0.2 eV may be mostly the k-mesh's noise.", "The remaining notes are on the crystal's structure and ground state.", "The magnetic order is undecided, since the lowest states are too close to rank with confidence."]}, "run_times": {"this_property": ["r²SCAN+rVV10 single point with band energies, 43 runs (18 atoms, 324 k-points, spin-polarised): from 40 s (bands at 64 k-points) to 89 s (bands at 421 k-points) on 16 vCPUs (AMD EPYC), summing to 47 min.", "BoltzTraP2, band interpolation and Boltzmann transport, 4 runs (18 atoms): from 4 s (16 bands, 180 irreducible k-points) to 9 s (16 bands, 1,265 irreducible k-points) on 4 vCPUs, summing to 23 s.", "BoltzTraP2, band interpolation and Boltzmann transport, 2 runs (18 atoms, 16 bands): 25 s (3,596 irreducible k-points) and 6.5 min (10,537 irreducible k-points) on 32 vCPUs (AMD EPYC).", "Together these used 16 vCPU-hours."]}}